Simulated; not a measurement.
{"material": "amorphous Y₀.₇B₀.₃O₁.₅ on GaN", "family": "amorphous insulators on GaN and silicon carbide", "design": {"channel": "GaN", "host": "Y", "guest": "B", "share": 0.3, "nitrogen": 0}, "what": "one periodic stack of amorphous Y₀.₇B₀.₃O₁.₅ and GaN(0001), with two interfaces", "formula": "Ga120Y31B13H18N120O75", "method": "Quenched from the melt with the learned potential PET-MAD, and partly relaxed in r²SCAN with the channel's inner planes held. The barriers use this stack's line-up, HSE06 edges for the channel, and dielectric-dependent PBE0 edges for the vibrating glass. The channel is two mirrored halves, whose backs are capped with hydrogen and face each other across a gap.", "check_against_measurements": {"summary": "Barriers for holes were compared with 18 photoemission values from three groups, mostly of simple oxides on GaN. A change of insulator within one group's values was 0.63 eV off, against 1.03 eV for predicting no change, but among the metal oxides alone it was hardly better than predicting no change. Barriers for electrons failed the same check (1.6 eV off, no better than no change), and oxynitrides, the interface's own dipole and the other properties are unchecked.", "properties": {"barrier for holes": {"bar": "missed, with an error in a change of 0.63 eV, where 0.5 was allowed and predicting no change gives 1.03", "least_change_taken_as_resolved": "0.65 eV"}}, "failed": {"barrier for electrons": "an error in a change of 1.63 eV, against a bar of 0.50 and 1.60 for predicting no change"}}, "known_limit": "Against 12 measured cases on GaN and SiC, ten of this method's conduction edges were within about 0.8 eV, as often high as low. MgO's was about 3 eV too low, and that of an oxide of Al and Ti 1.5 eV too high. So a change in the barrier for electrons between insulators was no better than predicting none.", "caveats": ["By our own rule, a cell is partly crystallised if its cations' strongest Bragg peak is over half a perfect crystal's. Glassy ones have 0.15 to 0.4 of it, and some lie between.", "The hybrid's gaps of these glasses can miss those of real films by about 2 eV either way. Silica's is 9.9 eV against a measured 8.9 (Afanas'ev and Stesmans, 2000), and MgO's barriers on GaN are 2.3 eV for holes and 0.1 for electrons, against a measured 1.2 and 2.8 (Supardan and colleagues, 2019)."], "quench_ps": 13.8, "partly_crystallised": false, "strongest_bragg_peak_of_the_cations": 0.286, "barriers_ev": {"electrons": 2.126, "holes": 1.214}, "r2scan_gap_at_one_k_point_ev": 2.292, "largest_force_left_ev_angstrom": 0.099, "structure_from_learned_potential": {"lattice_angstrom": [[9.567, 5.524, 0.0], [-9.567, 5.524, 0.0], [0.0, 0.0, 45.45]], "sites_fractional": [["Ga", 0.0021, 0.4957, 0.616], ["Ga", 0.1632, 0.8275, 0.619], ["Ga", 0.9937, 0.002, 0.6171], ["Ga", 0.1649, 0.3343, 0.6142], ["Ga", 0.3317, 0.6647, 0.6174], ["Ga", 0.3265, 0.1623, 0.6174], ["Ga", 0.5009, 0.4954, 0.6124], ["Ga", 0.6618, 0.8277, 0.62], ["Ga", 0.4945, 0.995, 0.6184], ["Ga", 0.6618, 0.3323, 0.6154], ["Ga", 0.8332, 0.67, 0.6202], ["Ga", 0.8299, 0.1638, 0.6152], ["N", 0.1651, 0.6627, 0.6026], ["N", 0.328, 0.9958, 0.6038], ["N", 0.1618, 0.1654, 0.603], ["N", 0.3339, 0.4992, 0.6023], ["N", 0.4994, 0.8318, 0.6037], ["N", 0.494, 0.3252, 0.601], ["N", 0.6683, 0.666, 0.6031], ["N", 0.8248, 0.9942, 0.6029], ["N", 0.6625, 0.1646, 0.6039], ["N", 0.8342, 0.5008, 0.6049], ["N", 0.9993, 0.836, 0.6047], ["N", 0.9961, 0.3294, 0.6015], ["Ga", 0.1671, 0.6669, 0.5601], ["Ga", 0.3326, 0.9993, 0.5608], ["Ga", 0.1662, 0.1659, 0.56], ["Ga", 0.3333, 0.5007, 0.5594], ["Ga", 0.5007, 0.8335, 0.5608], ["Ga", 0.4988, 0.3315, 0.559], ["Ga", 0.6685, 0.6684, 0.5603], ["Ga", 0.8319, 0.9983, 0.5602], ["Ga", 0.6655, 0.1658, 0.5603], ["Ga", 0.8339, 0.5012, 0.5608], ["Ga", 0.0004, 0.8336, 0.5612], ["Ga", 0.9993, 0.333, 0.5591], ["N", 0.0, 0.5, 0.5461], ["N", 0.1667, 0.8333, 0.5461], ["N", 0.0, 0.0, 0.5461], ["N", 0.1667, 0.3333, 0.5461], ["N", 0.3333, 0.6667, 0.5461], ["N", 0.3333, 0.1667, 0.5461], ["N", 0.5, 0.5, 0.5461], ["N", 0.6667, 0.8333, 0.5461], ["N", 0.5, 0.0, 0.5461], ["N", 0.6667, 0.3333, 0.5461], ["N", 0.8333, 0.6667, 0.5461], ["N", 0.8333, 0.1667, 0.5461], ["Ga", 0.0, 0.5, 0.503], ["Ga", 0.1667, 0.8333, 0.503], ["Ga", 0.0, 0.0, 0.503], ["Ga", 0.1667, 0.3333, 0.503], ["Ga", 0.3333, 0.6667, 0.503], ["Ga", 0.3333, 0.1667, 0.503], ["Ga", 0.5, 0.5, 0.503], ["Ga", 0.6667, 0.8333, 0.503], ["Ga", 0.5, 0.0, 0.503], ["Ga", 0.6667, 0.3333, 0.503], ["Ga", 0.8333, 0.6667, 0.503], ["Ga", 0.8333, 0.1667, 0.503], ["N", 0.1667, 0.6667, 0.489], ["N", 0.3333, 1.0, 0.489], ["N", 0.1667, 0.1667, 0.489], ["N", 0.3333, 0.5, 0.489], ["N", 0.5, 0.8333, 0.489], ["N", 0.5, 0.3333, 0.489], ["N", 0.6667, 0.6667, 0.489], ["N", 0.8333, 1.0, 0.489], ["N", 0.6667, 0.1667, 0.489], ["N", 0.8333, 0.5, 0.489], ["N", 0.0, 0.8333, 0.489], ["N", 1.0, 0.3333, 0.489], ["Ga", 0.1667, 0.6667, 0.4459], ["Ga", 0.3333, 1.0, 0.4459], ["Ga", 0.1667, 0.1667, 0.4459], ["Ga", 0.3333, 0.5, 0.4459], ["Ga", 0.5, 0.8333, 0.4459], ["Ga", 0.5, 0.3333, 0.4459], ["Ga", 0.6667, 0.6667, 0.4459], ["Ga", 0.8333, 1.0, 0.4459], ["Ga", 0.6667, 0.1667, 0.4459], ["Ga", 0.8333, 0.5, 0.4459], ["Ga", 0.0, 0.8333, 0.4459], ["Ga", 1.0, 0.3333, 0.4459], ["N", 0.0, 0.5, 0.4318], ["N", 0.1667, 0.8333, 0.4318], ["N", 0.0, 0.0, 0.4318], ["N", 0.1667, 0.3333, 0.4318], ["N", 0.3333, 0.6667, 0.4318], ["N", 0.3333, 0.1667, 0.4318], ["N", 0.5, 0.5, 0.4318], ["N", 0.6667, 0.8333, 0.4318], ["N", 0.5, 0.0, 0.4318], ["N", 0.6667, 0.3333, 0.4318], ["N", 0.8333, 0.6667, 0.4318], ["N", 0.8333, 0.1667, 0.4318], ["Ga", 0.0, 0.5, 0.3888], ["Ga", 0.1667, 0.8333, 0.3888], ["Ga", 0.0, 0.0, 0.3888], ["Ga", 0.1667, 0.3333, 0.3888], ["Ga", 0.3333, 0.6667, 0.3888], ["Ga", 0.3333, 0.1667, 0.3888], ["Ga", 0.5, 0.5, 0.3888], ["Ga", 0.6667, 0.8333, 0.3888], ["Ga", 0.5, 0.0, 0.3888], ["Ga", 0.6667, 0.3333, 0.3888], ["Ga", 0.8333, 0.6667, 0.3888], ["Ga", 0.8333, 0.1667, 0.3888], ["N", 0.1667, 0.6667, 0.3747], ["N", 0.3333, 1.0, 0.3747], ["N", 0.1667, 0.1667, 0.3747], ["N", 0.3333, 0.5, 0.3747], ["N", 0.5, 0.8333, 0.3747], ["N", 0.5, 0.3333, 0.3747], ["N", 0.6667, 0.6667, 0.3747], ["N", 0.8333, 1.0, 0.3747], ["N", 0.6667, 0.1667, 0.3747], ["N", 0.8333, 0.5, 0.3747], ["N", 0.0, 0.8333, 0.3747], ["N", 1.0, 0.3333, 0.3747], ["H", 0.3333, 1.0, 0.3522], ["H", 0.1667, 0.1667, 0.3522], ["H", 0.3333, 0.5, 0.3522], ["H", 0.5, 0.8333, 0.3522], ["H", 0.6667, 0.6667, 0.3522], ["H", 0.6667, 0.1667, 0.3522], ["H", 0.8333, 0.5, 0.3522], ["H", 0.0, 0.8333, 0.3522], ["H", 1.0, 0.3333, 0.3522], ["Ga", 0.0052, 0.4974, 0.0014], ["Ga", 0.1703, 0.8389, 0.0006], ["Ga", 0.0065, 0.0112, 0.0007], ["Ga", 0.1728, 0.3349, 0.0018], ["Ga", 0.3342, 0.6715, 0.0007], ["Ga", 0.3417, 0.1698, 0.9973], ["Ga", 0.5008, 0.5044, 0.9988], ["Ga", 0.6703, 0.834, 0.0006], ["Ga", 0.5122, 0.9976, 0.9975], ["Ga", 0.6695, 0.3338, 0.9967], ["Ga", 0.8433, 0.6734, 0.0022], ["Ga", 0.8395, 0.171, 0.002], ["N", 0.1637, 0.6695, 0.0145], ["N", 0.3447, 0.0022, 0.0117], ["N", 0.1773, 0.1703, 0.0146], ["N", 0.3355, 0.5037, 0.0147], ["N", 0.5047, 0.8344, 0.0148], ["N", 0.5061, 0.338, 0.0125], ["N", 0.672, 0.6679, 0.0134], ["N", 0.8367, 0.0029, 0.0146], ["N", 0.6694, 0.1693, 0.0132], ["N", 0.8361, 0.4998, 0.013], ["N", 0.0053, 0.8436, 0.0151], ["N", 0.0068, 0.3344, 0.0159], ["Ga", 0.1661, 0.6671, 0.0573], ["Ga", 0.3358, 0.0011, 0.0559], ["Ga", 0.1686, 0.167, 0.0572], ["Ga", 0.3339, 0.5006, 0.0572], ["Ga", 0.5004, 0.834, 0.0572], ["Ga", 0.5008, 0.3339, 0.0559], ["Ga", 0.6667, 0.6665, 0.0569], ["Ga", 0.8337, 0.0001, 0.0574], ["Ga", 0.666, 0.1671, 0.0565], ["Ga", 0.8328, 0.4989, 0.0567], ["Ga", 0.0011, 0.8353, 0.0576], ["Ga", 0.0011, 0.3334, 0.0581], ["N", 0.0, 0.5, 0.0712], ["N", 0.1667, 0.8333, 0.0712], ["N", 0.0, 0.0, 0.0712], ["N", 0.1667, 0.3333, 0.0712], ["N", 0.3333, 0.6667, 0.0712], ["N", 0.3333, 0.1667, 0.0712], ["N", 0.5, 0.5, 0.0712], ["N", 0.6667, 0.8333, 0.0712], ["N", 0.5, 0.0, 0.0712], ["N", 0.6667, 0.3333, 0.0712], ["N", 0.8333, 0.6667, 0.0712], ["N", 0.8333, 0.1667, 0.0712], ["Ga", 0.0, 0.5, 0.1143], ["Ga", 0.1667, 0.8333, 0.1143], ["Ga", 0.0, 0.0, 0.1143], ["Ga", 0.1667, 0.3333, 0.1143], ["Ga", 0.3333, 0.6667, 0.1143], ["Ga", 0.3333, 0.1667, 0.1143], ["Ga", 0.5, 0.5, 0.1143], ["Ga", 0.6667, 0.8333, 0.1143], ["Ga", 0.5, 0.0, 0.1143], ["Ga", 0.6667, 0.3333, 0.1143], ["Ga", 0.8333, 0.6667, 0.1143], ["Ga", 0.8333, 0.1667, 0.1143], ["N", 0.1667, 0.6667, 0.1284], ["N", 0.3333, 1.0, 0.1284], ["N", 0.1667, 0.1667, 0.1284], ["N", 0.3333, 0.5, 0.1284], ["N", 0.5, 0.8333, 0.1284], ["N", 0.5, 0.3333, 0.1284], ["N", 0.6667, 0.6667, 0.1284], ["N", 0.8333, 1.0, 0.1284], ["N", 0.6667, 0.1667, 0.1284], ["N", 0.8333, 0.5, 0.1284], ["N", 0.0, 0.8333, 0.1284], ["N", 1.0, 0.3333, 0.1284], ["Ga", 0.1667, 0.6667, 0.1714], ["Ga", 0.3333, 1.0, 0.1714], ["Ga", 0.1667, 0.1667, 0.1714], ["Ga", 0.3333, 0.5, 0.1714], ["Ga", 0.5, 0.8333, 0.1714], ["Ga", 0.5, 0.3333, 0.1714], ["Ga", 0.6667, 0.6667, 0.1714], ["Ga", 0.8333, 1.0, 0.1714], ["Ga", 0.6667, 0.1667, 0.1714], ["Ga", 0.8333, 0.5, 0.1714], ["Ga", 0.0, 0.8333, 0.1714], ["Ga", 1.0, 0.3333, 0.1714], ["N", 0.0, 0.5, 0.1855], ["N", 0.1667, 0.8333, 0.1855], ["N", 0.0, 0.0, 0.1855], ["N", 0.1667, 0.3333, 0.1855], ["N", 0.3333, 0.6667, 0.1855], ["N", 0.3333, 0.1667, 0.1855], ["N", 0.5, 0.5, 0.1855], ["N", 0.6667, 0.8333, 0.1855], ["N", 0.5, 0.0, 0.1855], ["N", 0.6667, 0.3333, 0.1855], ["N", 0.8333, 0.6667, 0.1855], ["N", 0.8333, 0.1667, 0.1855], ["Ga", 0.0, 0.5, 0.2286], ["Ga", 0.1667, 0.8333, 0.2286], ["Ga", 0.0, 0.0, 0.2286], ["Ga", 0.1667, 0.3333, 0.2286], ["Ga", 0.3333, 0.6667, 0.2286], ["Ga", 0.3333, 0.1667, 0.2286], ["Ga", 0.5, 0.5, 0.2286], ["Ga", 0.6667, 0.8333, 0.2286], ["Ga", 0.5, 0.0, 0.2286], ["Ga", 0.6667, 0.3333, 0.2286], ["Ga", 0.8333, 0.6667, 0.2286], ["Ga", 0.8333, 0.1667, 0.2286], ["N", 0.1667, 0.6667, 0.2427], ["N", 0.3333, 1.0, 0.2427], ["N", 0.1667, 0.1667, 0.2427], ["N", 0.3333, 0.5, 0.2427], ["N", 0.5, 0.8333, 0.2427], ["N", 0.5, 0.3333, 0.2427], ["N", 0.6667, 0.6667, 0.2427], ["N", 0.8333, 1.0, 0.2427], ["N", 0.6667, 0.1667, 0.2427], ["N", 0.8333, 0.5, 0.2427], ["N", 0.0, 0.8333, 0.2427], ["N", 1.0, 0.3333, 0.2427], ["H", 0.3333, 1.0, 0.2651], ["H", 0.1667, 0.1667, 0.2651], ["H", 0.3333, 0.5, 0.2651], ["H", 0.5, 0.8333, 0.2651], ["H", 0.6667, 0.6667, 0.2651], ["H", 0.6667, 0.1667, 0.2651], ["H", 0.8333, 0.5, 0.2651], ["H", 0.0, 0.8333, 0.2651], ["H", 1.0, 0.3333, 0.2651], ["O", 0.1515, 0.7819, 0.6577], ["Y", 0.811, 0.2494, 0.709], ["O", 0.4608, 0.1793, 0.8994], ["O", 0.1451, 0.8694, 0.9609], ["O", 0.5998, 0.4711, 0.835], ["O", 0.5686, 0.9523, 0.838], ["O", 0.0041, 0.8419, 0.9205], ["O", 0.508, 0.3567, 0.6959], ["O", 0.8062, 0.8819, 0.7452], ["O", 0.8653, 0.0653, 0.6991], ["O", 0.0854, 0.5611, 0.7736], ["O", 0.5727, 0.9977, 0.9568], ["O", 0.9025, 0.3194, 0.9177], ["Y", 0.0869, 0.7743, 0.8701], ["Y", 0.8716, 0.5281, 0.9314], ["Y", 0.3228, 0.5396, 0.9342], ["O", 0.8213, 0.4509, 0.7138], ["O", 0.1301, 0.0789, 0.7176], ["Y", 0.4631, 0.1366, 0.6864], ["O", 0.1564, 0.3522, 0.6553], ["O", 0.1679, 0.3202, 0.96], ["Y", 0.2483, 0.0352, 0.9198], ["O", 0.3223, 0.0319, 0.824], ["O", 0.8748, 0.7136, 0.8469], ["Y", 0.8277, 0.8322, 0.6933], ["Y", 0.6528, 0.4696, 0.7362], ["Y", 0.2433, 0.2685, 0.6905], ["Y", 0.3919, 0.7596, 0.8088], ["O", 0.5099, 0.4725, 0.6531], ["O", 0.48, 0.5117, 0.9591], ["O", 0.5811, 0.5673, 0.7705], ["B", 0.3752, 0.8423, 0.9007], ["B", 0.816, 0.7986, 0.8514], ["O", 0.494, 0.9652, 0.8913], ["B", 0.0777, 0.3986, 0.6707], ["O", 0.0145, 0.4665, 0.6576], ["O", 0.8392, 0.5721, 0.7743], ["Y", 0.5205, 0.0985, 0.7669], ["O", 0.969, 0.2774, 0.8121], ["B", 0.892, 0.0873, 0.6696], ["O", 0.3897, 0.7263, 0.902], ["Y", 0.7676, 0.4759, 0.8629], ["O", 0.7159, 0.9881, 0.9179], ["B", 0.9248, 0.3215, 0.9478], ["O", 0.3338, 0.4311, 0.7227], ["O", 0.0223, 0.8307, 0.7149], ["Y", 0.5171, 0.1112, 0.8521], ["Y", 0.4843, 0.6201, 0.6836], ["O", 0.1438, 0.1784, 0.9186], ["Y", 0.8838, 0.3931, 0.7873], ["O", 0.1294, 0.3104, 0.7703], ["Y", 0.9573, 0.312, 0.8673], ["Y", 0.9601, 0.0907, 0.7448], ["O", 0.5789, 0.9163, 0.7786], ["Y", 0.7517, 0.0422, 0.8088], ["O", 0.304, 0.8962, 0.7809], ["O", 0.3387, 0.6567, 0.6574], ["O", 0.1923, 0.7011, 0.8363], ["O", 0.8968, 0.6993, 0.9619], ["B", 0.6568, 0.9429, 0.9459], ["O", 0.1657, 0.4805, 0.852], ["O", 0.1456, 0.6723, 0.7183], ["O", 0.5919, 0.1297, 0.7211], ["Y", 0.9775, 0.6232, 0.6856], ["B", 0.117, 0.1889, 0.9476], ["O", 0.1042, 0.9004, 0.799], ["B", 0.144, 0.961, 0.7138], ["O", 0.2738, 0.9764, 0.7103], ["O", 0.6773, 0.3362, 0.9552], ["O", 0.9562, 0.1187, 0.8635], ["O", 0.6278, 0.3332, 0.6561], ["O", 0.1193, 0.988, 0.8744], ["Y", 0.3208, 0.8052, 0.6873], ["O", 0.4851, 0.2795, 0.76], ["O", 0.9646, 0.4911, 0.8348], ["Y", 0.3904, 0.4602, 0.8523], ["O", 0.276, 0.2885, 0.8201], ["Y", 0.0663, 0.7318, 0.7605], ["O", 0.3169, 0.6832, 0.9622], ["O", 0.0249, 0.0615, 0.9605], ["O", 0.3139, 0.1711, 0.6576], ["O", 0.8542, 0.219, 0.7535], ["Y", 0.5777, 0.7499, 0.7504], ["B", 0.2431, 0.9424, 0.8019], ["Y", 0.1155, 0.0786, 0.8327], ["O", 0.4808, 0.6723, 0.8397], ["O", 0.6694, 0.1975, 0.8035], ["B", 0.1109, 0.5578, 0.8404], ["O", 0.9936, 0.4544, 0.9605], ["B", 0.0404, 0.239, 0.7934], ["O", 0.843, 0.165, 0.6562], ["Y", 0.3662, 0.3828, 0.7754], ["O", 0.9659, 0.0284, 0.6575], ["O", 0.0633, 0.3688, 0.7001], ["Y", 0.6513, 0.1643, 0.9196], ["Y", 0.4992, 0.368, 0.9281], ["O", 0.9881, 0.0935, 0.7939], ["O", 0.6541, 0.6494, 0.7124], ["O", 0.3687, 0.6072, 0.776], ["Y", 0.2114, 0.5317, 0.74], ["O", 0.728, 0.2524, 0.8698], ["O", 0.2546, 0.8447, 0.9036], ["Y", 0.7283, 0.6373, 0.8048], ["O", 0.3998, 0.454, 0.8987], ["O", 0.9668, 0.5741, 0.8894], ["B", 0.555, 0.3934, 0.6676], ["O", 0.778, 0.8167, 0.8787], ["Y", 0.5833, 0.83, 0.8745], ["B", 0.0148, 0.8087, 0.9487], ["O", 0.7851, 0.8497, 0.8265], ["O", 0.6834, 0.8533, 0.9605], ["O", 0.8566, 0.1981, 0.9618], ["O", 0.3534, 0.1777, 0.9572], ["O", 0.6602, 0.803, 0.6601], ["O", 0.695, 0.4773, 0.9051], ["Y", 0.9344, 0.9973, 0.9048], ["O", 0.4253, 0.7251, 0.7166], ["O", 0.4752, 0.9879, 0.6586], ["O", 0.8476, 0.6845, 0.6605]]}, "structure_after_r2scan": {"lattice_angstrom": [[9.567, 5.524, 0.0], [-9.567, 5.524, 0.0], [0.0, 0.0, 45.45]], "sites_fractional": [["Ga", 0.0008, 0.4955, 0.6164], ["Ga", 0.1609, 0.8266, 0.6192], ["Ga", 0.9926, 0.0019, 0.6174], ["Ga", 0.1636, 0.3344, 0.6148], ["Ga", 0.3305, 0.665, 0.6173], ["Ga", 0.3248, 0.1618, 0.6177], ["Ga", 0.499, 0.4946, 0.6127], ["Ga", 0.6607, 0.828, 0.62], ["Ga", 0.4929, 0.9948, 0.6189], ["Ga", 0.6605, 0.3322, 0.6159], ["Ga", 0.8317, 0.6698, 0.6205], ["Ga", 0.8286, 0.1637, 0.6157], ["N", 0.1636, 0.6623, 0.6026], ["N", 0.3265, 0.9954, 0.604], ["N", 0.1606, 0.1656, 0.6032], ["N", 0.3325, 0.499, 0.6024], ["N", 0.4983, 0.8322, 0.6038], ["N", 0.493, 0.3251, 0.6012], ["N", 0.6665, 0.6655, 0.6033], ["N", 0.8243, 0.9947, 0.603], ["N", 0.6613, 0.1646, 0.6042], ["N", 0.833, 0.5007, 0.6051], ["N", 0.9976, 0.836, 0.6048], ["N", 0.9951, 0.3293, 0.6018], ["Ga", 0.1668, 0.6668, 0.5602], ["Ga", 0.3323, 0.999, 0.561], ["Ga", 0.166, 0.166, 0.5602], ["Ga", 0.3331, 0.5007, 0.5596], ["Ga", 0.5006, 0.8336, 0.5609], ["Ga", 0.4986, 0.3314, 0.5592], ["Ga", 0.6684, 0.6683, 0.5605], ["Ga", 0.8317, 0.9984, 0.5603], ["Ga", 0.6652, 0.1657, 0.5606], ["Ga", 0.8337, 0.5012, 0.561], ["Ga", 0.0, 0.8337, 0.5613], ["Ga", 0.9993, 0.333, 0.5593], ["N", 0.0, 0.5, 0.5461], ["N", 0.1667, 0.8333, 0.5461], ["N", 0.0, 0.0, 0.5461], ["N", 0.1667, 0.3333, 0.5461], ["N", 0.3333, 0.6667, 0.5461], ["N", 0.3333, 0.1667, 0.5461], ["N", 0.5, 0.5, 0.5461], ["N", 0.6667, 0.8333, 0.5461], ["N", 0.5, 0.0, 0.5461], ["N", 0.6667, 0.3333, 0.5461], ["N", 0.8333, 0.6667, 0.5461], ["N", 0.8333, 0.1667, 0.5461], ["Ga", 0.0, 0.5, 0.503], ["Ga", 0.1667, 0.8333, 0.503], ["Ga", 0.0, 0.0, 0.503], ["Ga", 0.1667, 0.3333, 0.503], ["Ga", 0.3333, 0.6667, 0.503], ["Ga", 0.3333, 0.1667, 0.503], ["Ga", 0.5, 0.5, 0.503], ["Ga", 0.6667, 0.8333, 0.503], ["Ga", 0.5, 0.0, 0.503], ["Ga", 0.6667, 0.3333, 0.503], ["Ga", 0.8333, 0.6667, 0.503], ["Ga", 0.8333, 0.1667, 0.503], ["N", 0.1667, 0.6667, 0.489], ["N", 0.3333, 1.0, 0.489], ["N", 0.1667, 0.1667, 0.489], ["N", 0.3333, 0.5, 0.489], ["N", 0.5, 0.8333, 0.489], ["N", 0.5, 0.3333, 0.489], ["N", 0.6667, 0.6667, 0.489], ["N", 0.8333, 1.0, 0.489], ["N", 0.6667, 0.1667, 0.489], ["N", 0.8333, 0.5, 0.489], ["N", 0.0, 0.8333, 0.489], ["N", 1.0, 0.3333, 0.489], ["Ga", 0.1667, 0.6667, 0.4459], ["Ga", 0.3333, 1.0, 0.4459], ["Ga", 0.1667, 0.1667, 0.4459], ["Ga", 0.3333, 0.5, 0.4459], ["Ga", 0.5, 0.8333, 0.4459], ["Ga", 0.5, 0.3333, 0.4459], ["Ga", 0.6667, 0.6667, 0.4459], ["Ga", 0.8333, 1.0, 0.4459], ["Ga", 0.6667, 0.1667, 0.4459], ["Ga", 0.8333, 0.5, 0.4459], ["Ga", 0.0, 0.8333, 0.4459], ["Ga", 1.0, 0.3333, 0.4459], ["N", 0.0, 0.5, 0.4318], ["N", 0.1667, 0.8333, 0.4318], ["N", 0.0, 0.0, 0.4318], ["N", 0.1667, 0.3333, 0.4318], ["N", 0.3333, 0.6667, 0.4318], ["N", 0.3333, 0.1667, 0.4318], ["N", 0.5, 0.5, 0.4318], ["N", 0.6667, 0.8333, 0.4318], ["N", 0.5, 0.0, 0.4318], ["N", 0.6667, 0.3333, 0.4318], ["N", 0.8333, 0.6667, 0.4318], ["N", 0.8333, 0.1667, 0.4318], ["Ga", 0.0, 0.5, 0.3888], ["Ga", 0.1667, 0.8333, 0.3888], ["Ga", 0.0, 0.0, 0.3888], ["Ga", 0.1667, 0.3333, 0.3888], ["Ga", 0.3333, 0.6667, 0.3888], ["Ga", 0.3333, 0.1667, 0.3888], ["Ga", 0.5, 0.5, 0.3888], ["Ga", 0.6667, 0.8333, 0.3888], ["Ga", 0.5, 0.0, 0.3888], ["Ga", 0.6667, 0.3333, 0.3888], ["Ga", 0.8333, 0.6667, 0.3888], ["Ga", 0.8333, 0.1667, 0.3888], ["N", 0.1667, 0.6667, 0.3747], ["N", 0.3333, 1.0, 0.3747], ["N", 0.1667, 0.1667, 0.3747], ["N", 0.3333, 0.5, 0.3747], ["N", 0.5, 0.8333, 0.3747], ["N", 0.5, 0.3333, 0.3747], ["N", 0.6667, 0.6667, 0.3747], ["N", 0.8333, 1.0, 0.3747], ["N", 0.6667, 0.1667, 0.3747], ["N", 0.8333, 0.5, 0.3747], ["N", 0.0, 0.8333, 0.3747], ["N", 1.0, 0.3333, 0.3747], ["H", 0.3333, 1.0, 0.3522], ["H", 0.1667, 0.1667, 0.3522], ["H", 0.3333, 0.5, 0.3522], ["H", 0.5, 0.8333, 0.3522], ["H", 0.6667, 0.6667, 0.3522], ["H", 0.6667, 0.1667, 0.3522], ["H", 0.8333, 0.5, 0.3522], ["H", 0.0, 0.8333, 0.3522], ["H", 1.0, 0.3333, 0.3522], ["Ga", 0.0043, 0.4971, 0.0013], ["Ga", 0.17, 0.8384, 0.0006], ["Ga", 0.0064, 0.0112, 0.0009], ["Ga", 0.1727, 0.3348, 0.0017], ["Ga", 0.3342, 0.6717, 0.0007], ["Ga", 0.3413, 0.1692, 0.9974], ["Ga", 0.5006, 0.504, 0.9987], ["Ga", 0.6704, 0.8343, 0.0005], ["Ga", 0.5121, 0.9977, 0.9977], ["Ga", 0.6687, 0.3334, 0.9967], ["Ga", 0.8431, 0.6728, 0.0023], ["Ga", 0.8394, 0.1712, 0.0018], ["N", 0.1636, 0.6691, 0.0144], ["N", 0.3441, 0.0018, 0.0119], ["N", 0.1773, 0.1704, 0.0147], ["N", 0.3357, 0.5038, 0.0146], ["N", 0.505, 0.8345, 0.0148], ["N", 0.5057, 0.3376, 0.0126], ["N", 0.6719, 0.668, 0.0133], ["N", 0.8367, 0.0033, 0.0146], ["N", 0.6696, 0.1694, 0.0132], ["N", 0.8358, 0.4994, 0.0131], ["N", 0.0054, 0.8435, 0.0151], ["N", 0.0069, 0.3347, 0.0158], ["Ga", 0.1661, 0.6671, 0.0572], ["Ga", 0.3358, 0.001, 0.0559], ["Ga", 0.1687, 0.1672, 0.0572], ["Ga", 0.3338, 0.5005, 0.0571], ["Ga", 0.5006, 0.8341, 0.0572], ["Ga", 0.5009, 0.3339, 0.0558], ["Ga", 0.6666, 0.6665, 0.0567], ["Ga", 0.8338, 0.0003, 0.0573], ["Ga", 0.6661, 0.1671, 0.0564], ["Ga", 0.8327, 0.4987, 0.0566], ["Ga", 0.001, 0.8353, 0.0576], ["Ga", 0.0012, 0.3335, 0.058], ["N", 0.0, 0.5, 0.0712], ["N", 0.1667, 0.8333, 0.0712], ["N", 0.0, 0.0, 0.0712], ["N", 0.1667, 0.3333, 0.0712], ["N", 0.3333, 0.6667, 0.0712], ["N", 0.3333, 0.1667, 0.0712], ["N", 0.5, 0.5, 0.0712], ["N", 0.6667, 0.8333, 0.0712], ["N", 0.5, 0.0, 0.0712], ["N", 0.6667, 0.3333, 0.0712], ["N", 0.8333, 0.6667, 0.0712], ["N", 0.8333, 0.1667, 0.0712], ["Ga", 0.0, 0.5, 0.1143], ["Ga", 0.1667, 0.8333, 0.1143], ["Ga", 0.0, 0.0, 0.1143], ["Ga", 0.1667, 0.3333, 0.1143], ["Ga", 0.3333, 0.6667, 0.1143], ["Ga", 0.3333, 0.1667, 0.1143], ["Ga", 0.5, 0.5, 0.1143], ["Ga", 0.6667, 0.8333, 0.1143], ["Ga", 0.5, 0.0, 0.1143], ["Ga", 0.6667, 0.3333, 0.1143], ["Ga", 0.8333, 0.6667, 0.1143], ["Ga", 0.8333, 0.1667, 0.1143], ["N", 0.1667, 0.6667, 0.1284], ["N", 0.3333, 1.0, 0.1284], ["N", 0.1667, 0.1667, 0.1284], ["N", 0.3333, 0.5, 0.1284], ["N", 0.5, 0.8333, 0.1284], ["N", 0.5, 0.3333, 0.1284], ["N", 0.6667, 0.6667, 0.1284], ["N", 0.8333, 1.0, 0.1284], ["N", 0.6667, 0.1667, 0.1284], ["N", 0.8333, 0.5, 0.1284], ["N", 0.0, 0.8333, 0.1284], ["N", 1.0, 0.3333, 0.1284], ["Ga", 0.1667, 0.6667, 0.1714], ["Ga", 0.3333, 1.0, 0.1714], ["Ga", 0.1667, 0.1667, 0.1714], ["Ga", 0.3333, 0.5, 0.1714], ["Ga", 0.5, 0.8333, 0.1714], ["Ga", 0.5, 0.3333, 0.1714], ["Ga", 0.6667, 0.6667, 0.1714], ["Ga", 0.8333, 1.0, 0.1714], ["Ga", 0.6667, 0.1667, 0.1714], ["Ga", 0.8333, 0.5, 0.1714], ["Ga", 0.0, 0.8333, 0.1714], ["Ga", 1.0, 0.3333, 0.1714], ["N", 0.0, 0.5, 0.1855], ["N", 0.1667, 0.8333, 0.1855], ["N", 0.0, 0.0, 0.1855], ["N", 0.1667, 0.3333, 0.1855], ["N", 0.3333, 0.6667, 0.1855], ["N", 0.3333, 0.1667, 0.1855], ["N", 0.5, 0.5, 0.1855], ["N", 0.6667, 0.8333, 0.1855], ["N", 0.5, 0.0, 0.1855], ["N", 0.6667, 0.3333, 0.1855], ["N", 0.8333, 0.6667, 0.1855], ["N", 0.8333, 0.1667, 0.1855], ["Ga", 0.0, 0.5, 0.2286], ["Ga", 0.1667, 0.8333, 0.2286], ["Ga", 0.0, 0.0, 0.2286], ["Ga", 0.1667, 0.3333, 0.2286], ["Ga", 0.3333, 0.6667, 0.2286], ["Ga", 0.3333, 0.1667, 0.2286], ["Ga", 0.5, 0.5, 0.2286], ["Ga", 0.6667, 0.8333, 0.2286], ["Ga", 0.5, 0.0, 0.2286], ["Ga", 0.6667, 0.3333, 0.2286], ["Ga", 0.8333, 0.6667, 0.2286], ["Ga", 0.8333, 0.1667, 0.2286], ["N", 0.1667, 0.6667, 0.2427], ["N", 0.3333, 1.0, 0.2427], ["N", 0.1667, 0.1667, 0.2427], ["N", 0.3333, 0.5, 0.2427], ["N", 0.5, 0.8333, 0.2427], ["N", 0.5, 0.3333, 0.2427], ["N", 0.6667, 0.6667, 0.2427], ["N", 0.8333, 1.0, 0.2427], ["N", 0.6667, 0.1667, 0.2427], ["N", 0.8333, 0.5, 0.2427], ["N", 0.0, 0.8333, 0.2427], ["N", 1.0, 0.3333, 0.2427], ["H", 0.3333, 1.0, 0.2651], ["H", 0.1667, 0.1667, 0.2651], ["H", 0.3333, 0.5, 0.2651], ["H", 0.5, 0.8333, 0.2651], ["H", 0.6667, 0.6667, 0.2651], ["H", 0.6667, 0.1667, 0.2651], ["H", 0.8333, 0.5, 0.2651], ["H", 0.0, 0.8333, 0.2651], ["H", 1.0, 0.3333, 0.2651], ["O", 0.1441, 0.7792, 0.6579], ["Y", 0.806, 0.2469, 0.7096], ["O", 0.4565, 0.1746, 0.8992], ["O", 0.1436, 0.8655, 0.9609], ["O", 0.5941, 0.475, 0.8351], ["O", 0.5637, 0.9524, 0.8373], ["O", 0.0009, 0.8383, 0.9207], ["O", 0.503, 0.3553, 0.6962], ["O", 0.7996, 0.8809, 0.7463], ["O", 0.8641, 0.0644, 0.6996], ["O", 0.0776, 0.5577, 0.7735], ["O", 0.5724, 0.9984, 0.9569], ["O", 0.8977, 0.3196, 0.9176], ["Y", 0.082, 0.7726, 0.8692], ["Y", 0.8677, 0.5263, 0.9307], ["Y", 0.3241, 0.5397, 0.9339], ["O", 0.8164, 0.4483, 0.715], ["O", 0.1275, 0.0776, 0.7182], ["Y", 0.4588, 0.135, 0.6869], ["O", 0.1543, 0.3526, 0.6559], ["O", 0.1695, 0.3195, 0.9602], ["Y", 0.2454, 0.0301, 0.9198], ["O", 0.3181, 0.028, 0.8238], ["O", 0.8688, 0.7135, 0.847], ["Y", 0.8239, 0.8311, 0.6935], ["Y", 0.6449, 0.4673, 0.7367], ["Y", 0.2408, 0.2681, 0.691], ["Y", 0.3862, 0.7599, 0.809], ["O", 0.5029, 0.4701, 0.6535], ["O", 0.4787, 0.5083, 0.959], ["O", 0.5745, 0.5657, 0.7707], ["B", 0.3726, 0.8386, 0.8998], ["B", 0.8106, 0.7984, 0.8519], ["O", 0.4914, 0.9628, 0.891], ["B", 0.0735, 0.3972, 0.671], ["O", 0.0101, 0.4653, 0.658], ["O", 0.8326, 0.5714, 0.7746], ["Y", 0.5088, 0.0952, 0.7672], ["O", 0.9588, 0.2737, 0.8124], ["B", 0.8901, 0.0862, 0.67], ["O", 0.3894, 0.7239, 0.9014], ["Y", 0.7619, 0.475, 0.8622], ["O", 0.7142, 0.9882, 0.9179], ["B", 0.9223, 0.3214, 0.9476], ["O", 0.328, 0.4264, 0.7239], ["O", 0.0175, 0.8293, 0.7154], ["Y", 0.511, 0.1095, 0.8524], ["Y", 0.4817, 0.6222, 0.6833], ["O", 0.1451, 0.1758, 0.9189], ["Y", 0.8759, 0.3914, 0.7873], ["O", 0.1226, 0.3086, 0.7711], ["Y", 0.949, 0.3092, 0.8668], ["Y", 0.957, 0.0884, 0.7451], ["O", 0.5681, 0.913, 0.7782], ["Y", 0.7434, 0.0415, 0.8073], ["O", 0.2929, 0.8927, 0.7805], ["O", 0.3349, 0.6571, 0.6573], ["O", 0.1848, 0.6985, 0.8356], ["O", 0.8953, 0.695, 0.9621], ["B", 0.6551, 0.9427, 0.9459], ["O", 0.1568, 0.4776, 0.8512], ["O", 0.1392, 0.6696, 0.7184], ["O", 0.5872, 0.1298, 0.7218], ["Y", 0.9709, 0.6194, 0.6861], ["B", 0.1183, 0.188, 0.9478], ["O", 0.0959, 0.8977, 0.8002], ["B", 0.1399, 0.9589, 0.714], ["O", 0.2697, 0.974, 0.7106], ["O", 0.6746, 0.3342, 0.9552], ["O", 0.9533, 0.1182, 0.8646], ["O", 0.6247, 0.3336, 0.6565], ["O", 0.1153, 0.9857, 0.8745], ["Y", 0.3141, 0.8024, 0.6873], ["O", 0.4766, 0.2776, 0.7604], ["O", 0.9567, 0.4898, 0.8341], ["Y", 0.3837, 0.4605, 0.8524], ["O", 0.2689, 0.2859, 0.8208], ["Y", 0.0592, 0.729, 0.7608], ["O", 0.319, 0.6827, 0.9622], ["O", 0.0252, 0.0606, 0.9608], ["O", 0.3112, 0.1704, 0.6578], ["O", 0.85, 0.2157, 0.7539], ["Y", 0.5692, 0.7468, 0.7504], ["B", 0.235, 0.9393, 0.802], ["Y", 0.107, 0.0771, 0.8333], ["O", 0.4743, 0.6727, 0.8398], ["O", 0.6617, 0.196, 0.8028], ["B", 0.103, 0.5554, 0.8394], ["O", 0.9901, 0.4542, 0.9604], ["B", 0.032, 0.2368, 0.7938], ["O", 0.8413, 0.1645, 0.6567], ["Y", 0.3594, 0.382, 0.7761], ["O", 0.9638, 0.027, 0.6579], ["O", 0.058, 0.3672, 0.7005], ["Y", 0.6485, 0.1635, 0.9195], ["Y", 0.494, 0.3634, 0.9277], ["O", 0.9803, 0.0914, 0.7944], ["O", 0.6487, 0.6493, 0.7128], ["O", 0.3621, 0.6058, 0.7764], ["Y", 0.2044, 0.5285, 0.7403], ["O", 0.7222, 0.2514, 0.8694], ["O", 0.251, 0.8399, 0.9023], ["Y", 0.7235, 0.6399, 0.8048], ["O", 0.3971, 0.4519, 0.8985], ["O", 0.9615, 0.5722, 0.8887], ["B", 0.5494, 0.3916, 0.6678], ["O", 0.7753, 0.8158, 0.8795], ["Y", 0.5838, 0.8324, 0.8736], ["B", 0.0129, 0.8047, 0.9488], ["O", 0.7766, 0.8502, 0.8275], ["O", 0.6824, 0.853, 0.9604], ["O", 0.8575, 0.1979, 0.9616], ["O", 0.3518, 0.1731, 0.9573], ["O", 0.6573, 0.8054, 0.6604], ["O", 0.6892, 0.4705, 0.9047], ["Y", 0.9321, 0.9966, 0.9056], ["O", 0.4164, 0.7198, 0.7166], ["O", 0.4715, 0.9876, 0.659], ["O", 0.8412, 0.6818, 0.6609]]}, "definitions": "The barrier for holes is the channel's valence edge less the insulator's, and that for electrons is the insulator's conduction edge less the channel's. By our own rule, the glass's valence edge passes over one filled level for every 20 anions, which in oxides usually puts it 0.2 to 0.7 eV under the highest, and with nitrogen can put it further. Its conduction edge passes over up to as many empty levels that are spread over fewer than ten atoms.", "run_times": ["r²SCAN and HSE06 on the channel's crystal (4 atoms): 11 s on 16 vCPUs (Intel Xeon).", "melt, quench and vibrations of the glass with PET-MAD, 6 runs (100 atoms): 1,463 to 1,581 s each on 4 vCPUs (AMD EPYC).", "r²SCAN relaxation of the glass in the DFT code, 6 runs (100 atoms): 143 to 268 s each on 16 vCPUs (AMD EPYC).", "levels of the glass in the DFT code, once with HSE06 and twice with dielectric-dependent PBE0, 6 runs (100 atoms): 179 to 656 s each on 16 vCPUs (AMD EPYC, Intel Xeon).", "melt and quench of the insulator on the channel with PET-MAD, 10 runs (287 atoms): 721 to 3,861 s each on 16 vCPUs (AMD EPYC, Intel Xeon).", "r²SCAN relaxation of the stack in the DFT code, 10 runs (377 atoms): 347 to 742 s each on 16 vCPUs (AMD EPYC, Intel Xeon)."]}